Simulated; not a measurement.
{"material": "amorphous Ge₃₅As₅Se₆₀", "nominal_atomic_percent": {"As": 5.0, "Ge": 35.0, "Se": 60.0}, "how_its_cells_were_made": "A learned potential (a NEP) cooled 6 melts of about 100 atoms (starting temperature 1200 K) at 0.7 K/ps, under 0.3 GPa, and another, PET-MAD, annealed them. VASP, in r²SCAN+rVV10 without spin, then relaxed each glass's atoms and volume at 0 K. The melts were cooled under a load, which was chosen to bring six trial glasses near their measured densities. So fast a quench leaves more disorder than a real glass has, and the composition may really crystallise or unmix.", "cell": "Number 6 of 6. One cell's values scatter about the glass's.", "atoms_in_the_cell": {"As": 6, "Ge": 35, "Se": 60}, "structure": {"method": "A learned potential's quench, last relaxed in r²SCAN+rVV10 by our DFT code.", "cubic_cell_side_angstrom": 14.37, "positions_angstrom": {"As": [[4.35, 3.51, 11.02], [6.38, 11.99, 7.34], [6.39, 11.34, 3.59], [8.52, 11.73, 8.53], [13.53, 7.23, 6.53], [6.87, 10.13, 5.75]], "Ge": [[7.57, 12.6, 10.71], [1.18, 12.54, 13.59], [5.82, 6.16, 9.08], [8.35, 1.81, 3.28], [12.07, 9.5, 11.57], [0.08, 5.92, 4.6], [4.06, 2.89, 1.51], [11.96, 6.25, 12.9], [9.05, 9.11, 3.43], [8.05, 2.18, 7.85], [9.76, 3.84, 5.15], [7.84, 5.7, 6.95], [10.99, 12.96, 12.07], [6.85, 0.67, 0.69], [13.15, 3.4, 10.89], [7.06, 4.33, 0.51], [4.64, 6.45, 13.51], [5.66, 9.13, 2.71], [2.7, 3.03, 3.77], [3.78, 9.87, 14.32], [12.64, 11.48, 0.22], [0.89, 8.74, 7.56], [1.51, 1.2, 11.9], [12.63, 8.55, 3.03], [6.54, 9.54, 10.12], [13.59, 2.28, 4.68], [1.74, 0.52, 6.32], [14.34, 6.78, 10.28], [12.63, 0.5, 12.48], [1.91, 9.59, 3.27], [4.6, 13.17, 12.63], [1.38, 11.78, 6.91], [12.54, 12.73, 5.16], [10.69, 0.66, 6.54], [9.97, 3.77, 13.92]], "Se": [[12.36, 1.4, 10.05], [4.96, 10.61, 8.72], [2.6, 9.86, 6.25], [3.74, 7.97, 3.39], [11.73, 0.73, 4.25], [7.21, 10.7, 12.08], [1.96, 7.82, 9.47], [14.07, 10.75, 8.19], [0.19, 2.95, 12.85], [14.34, 4.65, 9.24], [13.63, 13.58, 0.62], [10.38, 11.62, 14.01], [14.35, 2.0, 6.9], [12.63, 9.1, 5.35], [12.58, 4.38, 4.28], [13.94, 10.21, 13.01], [11.14, 4.66, 11.32], [8.77, 4.0, 2.1], [9.86, 6.19, 5.93], [0.23, 13.62, 11.39], [2.76, 1.89, 10.05], [6.02, 9.26, 0.35], [2.85, 11.24, 1.63], [5.78, 1.38, 2.71], [8.44, 0.11, 6.38], [4.2, 4.51, 8.81], [8.06, 5.38, 9.31], [5.55, 13.95, 10.6], [0.83, 13.09, 4.91], [5.12, 5.14, 1.65], [11.85, 5.1, 0.55], [2.12, 4.94, 5.2], [10.57, 2.86, 7.46], [11.23, 11.3, 10.33], [6.09, 12.88, 0.07], [12.02, 13.37, 7.49], [2.98, 4.9, 12.36], [7.25, 3.63, 5.87], [2.63, 7.88, 13.87], [8.44, 11.17, 2.4], [8.53, 9.35, 8.92], [2.94, 0.34, 13.66], [5.3, 7.64, 10.85], [10.6, 8.21, 12.91], [9.0, 14.21, 11.64], [8.24, 5.65, 13.36], [0.12, 7.14, 2.52], [3.53, 11.07, 12.22], [9.26, 9.85, 5.69], [10.59, 7.66, 2.33], [6.52, 2.4, 13.49], [13.16, 10.77, 2.42], [9.03, 0.3, 1.41], [12.49, 8.12, 9.63], [0.74, 1.83, 2.97], [5.94, 7.11, 6.91], [3.64, 1.58, 5.5], [14.28, 6.62, 12.62], [2.52, 13.49, 8.07], [7.3, 7.51, 3.35]]}}, "density": {"method": "The volume that VASP's r²SCAN+rVV10 gave after the learned potential's quench.", "known_error": "It was about 4% under the measured density in 32 chalcogenide glasses and films.", "g_per_cm3": 4.33}, "thermal_conductivity": {"method": "Calculated by the harmonic theory of Allen and Feldman, in r²SCAN+rVV10 without spin, by our plane-wave PAW DFT code. That relaxed the cell's atoms again at its volume, to 0.003 eV/Å, and found its force constants by perturbation theory, at 300 eV and Γ. They were interpolated to 4×4×4 wavevectors, with the long-ranged forces of the Born charges. A mode's diffusivity sums its couplings to the others by the heat flux, and we gave that sum's delta function a Gaussian's standard deviation of 0.41 meV, which is four spacings of the lower half of the modes. The modes have Bose–Einstein statistics, and the structure is frozen at every temperature. Anharmonicity, the long free paths of sound waves, any electrons' heat and a film's interfaces are left out.", "known_error": "It usually reads low, and it failed its check on changes. For about 35 chalcogenide glasses and films at room temperature, it gave a median of about 0.75 of the measured value, and 0.6 to 1.15 for eight in ten. Most bulk selenides read about 0.7, as did Ge₂Sb₂Te₅, the best-measured film, while one laboratory's films and two Te-rich glasses mostly read high. It followed the changes among bulk Ge–Ga–Se glasses, but among like tellurides it did worse than assuming none. Other temperatures are unchecked, and many such glasses soften or crystallise below 600 K.", "at_300_k_w_per_m_k": 0.165, "along_x_y_and_z_at_300_k_w_per_m_k": [0.154, 0.209, 0.134], "by_temperature_w_per_m_k": {"100 K": 0.146, "150 K": 0.157, "200 K": 0.161, "250 K": 0.164, "300 K": 0.165, "400 K": 0.167, "500 K": 0.168, "600 K": 0.168}}, "dielectric_response": {"method": "Perturbation theory in r²SCAN+rVV10 by our DFT code, on one shifted k-point, with the ions' part from the harmonic modes at Γ. One soft mode can dominate that part in a cell.", "known_error": "These weren't checked against measurements, and defect levels in a quenched cell's gap can inflate them. In 99 chalcogenide cells the electronic constant was a median 6% above that of a method in VASP, and the static one 9%.", "electronic_dielectric_constant": 7.24, "static_dielectric_constant": 10.9, "mean_born_charges_e": {"As": 0.55, "Ge": 2.31, "Se": -1.4}}, "run_times": ["r²SCAN+rVV10 relaxation, perturbation theory with a field and Allen–Feldman sums in our DFT code (101 atoms): 1,208 s on 16 vCPUs (AMD EPYC)."]}